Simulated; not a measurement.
{"series": "Loss of a proton from Sc(III) with 1 × L, at a net charge of +1", "what_changes": "the ligand L", "about": "These values are gathered from the members' own records, and the series may have further members that aren't given here. A pair of members is compared in the methods that have both. The methods disagree on it if two put it in opposite orders, each by more than any stated margin, and it's otherwise too close to tell if one is within that margin. Signs are counted likewise. A percentage is null where the mean size is within the margin. Agreement between methods doesn't show that they're right.", "quantities": [{"quantity": "pKa, with 12 outer waters", "methods_and_checks": ["Single points in def2-TZVPD and SMD water, with any CCSD(T) in a local approximation (DLPNO) and near its basis limit, on B3LYP-D4's structures and vibrations of the lowest forms that a learned potential proposed, at 25 °C. Any CCSD(T) has ωB97M-V's outer waters. All methods share their arrangements, which scatter by about 6 kJ/mol a solute, so small differences between members may be chance. Against 183 pKa values of complexes and oxoacids that were measured, or follow from measured constants, ωB97M-V's values with 12 outer waters were 1.6 powers of ten off on average (26% of their mean size), with a mean error of −0.3. The other methods' average misses were: PBE0-D3(BJ) 2.2, r²SCAN-D4 2.6, CCSD(T) 2.1 (on 81). Between like-charged cases that differ only in the ion or the ligand, the 1548 changes were off by 55% of their measured mean size, and 90% of the 1221 of a power of ten or more had the right sign. Within one oxidation state, the 563 changes were off by 80% of their measured mean size, and 85% of the 362 of a power of ten or more had the right sign. The check of ωB97M-V, whose marks were 2 powers of ten, 50% and 85%, was missed. "], "members": [{"member": "1-hydroxyethane-1,1-diphosphonate", "note": "[Sc(C₂H₆O₇P₂)(H₂O)₅]⁺ ⇌ [Sc(C₂H₅O₇P₂)(H₂O)₄] + H₂O + H⁺.", "ωB97M-V": 3.4, "PBE0-D3(BJ)": 0.9, "r²SCAN-D4": 1.2}, {"member": "L-tartrate", "note": "[Sc(C₄H₄O₆)(H₂O)₄]⁺ ⇌ [Sc(C₄H₃O₆)(H₂O)₄] + H⁺.", "ωB97M-V": 3.7, "PBE0-D3(BJ)": 2.2, "r²SCAN-D4": 1.0}, {"member": "catecholate", "note": "[Sc(C₆H₄O₂)(H₂O)₄]⁺ ⇌ [Sc(C₆H₄O₂)(OH)(H₂O)₃] + H⁺.", "ωB97M-V": 7.1, "PBE0-D3(BJ)": 6.3, "r²SCAN-D4": 4.7, "CCSD(T)": 7.8}, {"member": "citrate", "note": "[Sc(C₆H₆O₇)(H₂O)₄]⁺ ⇌ [Sc(C₆H₅O₇)(H₂O)₄] + H⁺.", "ωB97M-V": 3.1, "PBE0-D3(BJ)": 1.2, "r²SCAN-D4": 1.0}, {"member": "malonate", "note": "[Sc(C₃H₂O₄)(H₂O)₄]⁺ + H₂O ⇌ [Sc(C₃H₂O₄)(OH)(H₂O)₄] + H⁺.", "ωB97M-V": 6.6, "PBE0-D3(BJ)": 9.2, "r²SCAN-D4": 5.8, "CCSD(T)": 8.3}, {"member": "oxalate", "note": "[Sc(C₂O₄)(H₂O)₅]⁺ ⇌ [Sc(C₂O₄)(OH)(H₂O)₄] + H⁺.", "ωB97M-V": 6.7, "PBE0-D3(BJ)": 7.1, "r²SCAN-D4": 6.1, "CCSD(T)": 8.0}, {"member": "sulfate", "note": "[Sc(SO₄)(H₂O)₅]⁺ + H₂O ⇌ [Sc(SO₄)(OH)(H₂O)₅] + H⁺.", "ωB97M-V": 6.9, "PBE0-D3(BJ)": 7.0, "r²SCAN-D4": 5.4, "CCSD(T)": 8.6}], "agreement": {"margin": 0.5, "all methods": {"on_each_member's_sign": {"agree": 7, "disagree": 0}, "on_each_pair's_order": {"agree": 12, "disagree": 1, "too_close_to_tell": 8}}, "PBE0-D3(BJ) against ωB97M-V": {"on_each_member's_sign": {"agree": 7, "disagree": 0}, "on_each_pair's_order": {"agree": 13, "disagree": 0, "too_close_to_tell": 8}, "mean_difference": -0.514, "mean_absolute_difference_as_percent_of_the_mean_size": 26.1, "mean_absolute_difference_in_changes_between_members_as_percent_of_their_mean_size": 97.7}, "r²SCAN-D4 against ωB97M-V": {"on_each_member's_sign": {"agree": 7, "disagree": 0}, "on_each_pair's_order": {"agree": 12, "disagree": 0, "too_close_to_tell": 9}, "mean_difference": -1.76, "mean_absolute_difference_as_percent_of_the_mean_size": 32.8, "mean_absolute_difference_in_changes_between_members_as_percent_of_their_mean_size": 46.4}, "CCSD(T) against ωB97M-V": {"on_each_member's_sign": {"agree": 4, "disagree": 0}, "on_each_pair's_order": {"agree": 0, "disagree": 0, "too_close_to_tell": 6}, "mean_difference": 1.35, "mean_absolute_difference_as_percent_of_the_mean_size": 19.8, "mean_absolute_difference_in_changes_between_members_as_percent_of_their_mean_size": null}}}, {"quantity": "pKa, with no outer waters", "methods_and_checks": ["Single points in def2-TZVPD and SMD water, with any CCSD(T) in a local approximation (DLPNO) and near its basis limit, on B3LYP-D4's structures and vibrations of the lowest forms that a learned potential proposed, at 25 °C. Each species' form was chosen by ωB97M-V, allowing for outer waters, and so needn't be its lowest without them, or in another method. Against 184 pKa values of complexes and oxoacids that were measured, or follow from measured constants, ωB97M-V's values with no outer waters were 3.7 powers of ten off on average (61% of their mean size), with a mean error of −1.6. The other methods' average misses were: PBE0-D3(BJ) 3.7, r²SCAN-D4 3.6, LC-ωPBE-D3(BJ) 3.8, CCSD(T) 4.3 (on 98). Between like-charged cases that differ only in the ion or the ligand, the 1583 changes were off by 91% of their measured mean size, and 87% of the 1256 of a power of ten or more had the right sign. Within one oxidation state, the 564 changes were off by 118% of their measured mean size, and 85% of the 363 of a power of ten or more had the right sign. The check of ωB97M-V, whose marks were 2 powers of ten, 50% and 85%, was missed. "], "members": [{"member": "1-hydroxyethane-1,1-diphosphonate", "note": "[Sc(C₂H₆O₇P₂)(H₂O)₅]⁺ ⇌ [Sc(C₂H₅O₇P₂)(H₂O)₄] + H₂O + H⁺.", "ωB97M-V": -0.9, "PBE0-D3(BJ)": 1.7, "r²SCAN-D4": 0.7, "LC-ωPBE-D3(BJ)": 1.3}, {"member": "L-tartrate", "note": "[Sc(C₄H₄O₆)(H₂O)₄]⁺ ⇌ [Sc(C₄H₃O₆)(H₂O)₄] + H⁺.", "ωB97M-V": 2.2, "PBE0-D3(BJ)": 4.5, "r²SCAN-D4": 2.6, "LC-ωPBE-D3(BJ)": 5.1}, {"member": "catecholate", "note": "[Sc(C₆H₄O₂)(H₂O)₄]⁺ ⇌ [Sc(C₆H₄O₂)(OH)(H₂O)₃] + H⁺.", "ωB97M-V": 4.4, "PBE0-D3(BJ)": 7.0, "r²SCAN-D4": 5.4, "LC-ωPBE-D3(BJ)": 7.3, "CCSD(T)": 6.7}, {"member": "citrate", "note": "[Sc(C₆H₆O₇)(H₂O)₄]⁺ ⇌ [Sc(C₆H₅O₇)(H₂O)₄] + H⁺.", "ωB97M-V": 0.1, "PBE0-D3(BJ)": 1.9, "r²SCAN-D4": 0.4, "LC-ωPBE-D3(BJ)": 2.4}, {"member": "malonate", "note": "[Sc(C₃H₂O₄)(H₂O)₄]⁺ + H₂O ⇌ [Sc(C₃H₂O₄)(OH)(H₂O)₄] + H⁺.", "ωB97M-V": 4.2, "PBE0-D3(BJ)": 7.8, "r²SCAN-D4": 4.7, "LC-ωPBE-D3(BJ)": 8.4, "CCSD(T)": 7.5}, {"member": "oxalate", "note": "[Sc(C₂O₄)(H₂O)₅]⁺ ⇌ [Sc(C₂O₄)(OH)(H₂O)₄] + H⁺.", "ωB97M-V": 2.5, "PBE0-D3(BJ)": 5.0, "r²SCAN-D4": 3.4, "LC-ωPBE-D3(BJ)": 5.3, "CCSD(T)": 5.4}, {"member": "sulfate", "note": "[Sc(SO₄)(H₂O)₅]⁺ + H₂O ⇌ [Sc(SO₄)(OH)(H₂O)₅] + H⁺.", "ωB97M-V": 5.4, "PBE0-D3(BJ)": 7.6, "r²SCAN-D4": 6.1, "LC-ωPBE-D3(BJ)": 8.6, "CCSD(T)": 8.7}], "agreement": {"margin": 0.5, "all methods": {"on_each_member's_sign": {"agree": 5, "disagree": 1, "too_close_to_tell": 1}, "on_each_pair's_order": {"agree": 17, "disagree": 1, "too_close_to_tell": 3}}, "PBE0-D3(BJ) against ωB97M-V": {"on_each_member's_sign": {"agree": 5, "disagree": 1, "too_close_to_tell": 1}, "on_each_pair's_order": {"agree": 17, "disagree": 0, "too_close_to_tell": 4}, "mean_difference": 2.51, "mean_absolute_difference_as_percent_of_the_mean_size": 89.3, "mean_absolute_difference_in_changes_between_members_as_percent_of_their_mean_size": 22.0}, "r²SCAN-D4 against ωB97M-V": {"on_each_member's_sign": {"agree": 5, "disagree": 1, "too_close_to_tell": 1}, "on_each_pair's_order": {"agree": 18, "disagree": 0, "too_close_to_tell": 3}, "mean_difference": 0.771, "mean_absolute_difference_as_percent_of_the_mean_size": 27.4, "mean_absolute_difference_in_changes_between_members_as_percent_of_their_mean_size": 18.6}, "LC-ωPBE-D3(BJ) against ωB97M-V": {"on_each_member's_sign": {"agree": 5, "disagree": 1, "too_close_to_tell": 1}, "on_each_pair's_order": {"agree": 18, "disagree": 0, "too_close_to_tell": 3}, "mean_difference": 2.93, "mean_absolute_difference_as_percent_of_the_mean_size": 104.1, "mean_absolute_difference_in_changes_between_members_as_percent_of_their_mean_size": 26.8}, "CCSD(T) against ωB97M-V": {"on_each_member's_sign": {"agree": 4, "disagree": 0}, "on_each_pair's_order": {"agree": 5, "disagree": 0, "too_close_to_tell": 1}, "mean_difference": 2.95, "mean_absolute_difference_as_percent_of_the_mean_size": 71.5, "mean_absolute_difference_in_changes_between_members_as_percent_of_their_mean_size": 38.2}}}]}